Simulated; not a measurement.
{"formula": "Na2Y2HfS6", "space_group": "C2/m", "property": "effective masses", "method": {"name": "r²SCAN without spin–orbit coupling or phonons, as the bare bands' conductivity masses, averaged over each edge's carriers at 300 K", "program": "The DFT code and BoltzTraP2 26.3.1", "known_error": "In our tests against HSE06 with spin–orbit coupling, r²SCAN's mean masses were 8% off for the electrons of 12 semiconductors and 13% off for the holes of nine, which were mostly too light."}, "notes": ["A carrier's mass is the harmonic mean over directions.", "The distance to the next band is the least at one k-point, among the states within 0.1 eV of the edge.", "Coordinates of k are in the reciprocal axes of the conventional cell.", "The remaining notes are on the crystal's structure and ground state.", "The gap in r²SCAN is typically 20 to 30% too narrow, by our tests."], "values": {"electron_mass_mₑ": 0.69, "electron_masses_by_direction_mₑ": {"along b": 0.52, "at 9° from the normal to the bc plane": 0.65, "at 9° from c": 1.1}, "electron_density_of_states_mass_mₑ": 1.3, "effective_density_of_conduction_states_at_300_K_per_cm3": 3.9e+19, "conduction_bottom_at": "zone-boundary point k = (0, 1, 0)", "distance_to_the_next_conduction_band_eV": 0.33, "hole_mass_mₑ": 0.84, "hole_masses_by_direction_mₑ": {"along b": 0.52, "along a": 0.67, "normal to the ab plane": 5.2}, "hole_density_of_states_mass_mₑ": 1.7, "effective_density_of_valence_states_at_300_K_per_cm3": 5.5e+19, "valence_top_at": "Γ", "distance_to_the_next_valence_band_eV": 0.0}, "structure": {"cell": {"a": 6.761, "b": 11.577, "c": 7.036, "beta": 108.66}, "sites": [["Na", "4g", 0, 0.1693, 0], ["Y", "4h", 0, 0.3341, 0.5], ["Hf", "2c", 0, 0, 0.5], ["S", "4i", 0.2378, 0, 0.2813], ["S", "8j", 0.2304, 0.1587, 0.7201]], "relaxed_in": "r²SCAN", "starting_structure": "a calculated one from the Alexandria database"}, "ground_state": {"method": "r²SCAN", "program": "dft", "energy_above_hull_meV_per_atom": 11, "magnetic_order": "none"}, "run_times": {"this_property": ["r²SCAN single point with band energies (11 atoms, 32 k-points, bands at 68 k-points): 21 s on 4 vCPUs (Intel Xeon).", "r²SCAN single point with band energies, 4 runs (11 atoms, 32 k-points): from 8 s (bands at 291 k-points) to 19 s (bands at 320 k-points) on 16 vCPUs, summing to 47 s.", "BoltzTraP2, band interpolation and Boltzmann transport (11 atoms, 6 bands, 582 irreducible k-points): 6 s on 4 vCPUs (Intel Xeon).", "Together these used 14 vCPU-minutes."]}}